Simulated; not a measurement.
{"formula": "Na6WN4", "space_group": "P6_3mc", "property": "electric field gradients and quadrupole couplings", "method": {"name": "r²SCAN", "program": "dft", "known_error": "In our tests on 74 crystals, 83 quadrupole couplings of various elements lay typically 10% from the measured ones, and within 25% four times in five, though small ones can be far off."}, "notes": ["The gradients are for atoms at rest. Vzz is the tensor's principal value of largest size. A coupling is the size of eQVzz/h, for the isotope's tabulated quadrupole moment Q (Stone, IAEA, INDC(NDS)-0833, 2021). A site's number counts its element's sites in the structure's order.", "Spin–orbit coupling is left out, which can move the gradients at and beside W. In our tests it moved some heavy elements' by next to nothing, and Bi's in Bi₂Se₃ by over half.", "We haven't compared a gradient at W with measurement, so the known error doesn't cover it.", "The remaining notes are on the crystal's structure and ground state.", "The gap in r²SCAN is typically 20 to 30% too narrow, by our tests."], "values": {"sites": {"Na1": {"Vzz_1e21_V_per_m2": 1.38, "asymmetry": 0.52, "Vzz_axis": "at 78° to its shortest bond (to N)", "isotope": "23Na", "quadrupole_coupling_size_MHz": 3.48, "highest_NQR_line_MHz": 1.82}, "Na2": {"Vzz_1e21_V_per_m2": -0.89, "asymmetry": 0.4, "Vzz_axis": "at 63° to its shortest bond (to N)", "isotope": "23Na", "quadrupole_coupling_size_MHz": 2.23, "highest_NQR_line_MHz": 1.14}, "W": {"Vzz_1e21_V_per_m2": -0.22, "asymmetry": 0.0}, "N1": {"Vzz_1e21_V_per_m2": -1.72, "asymmetry": 0.0, "isotope": "14N", "quadrupole_coupling_size_MHz": 0.852, "highest_NQR_line_MHz": 0.639}, "N2": {"Vzz_1e21_V_per_m2": -0.75, "asymmetry": 0.07, "isotope": "14N", "quadrupole_coupling_size_MHz": 0.373, "highest_NQR_line_MHz": 0.286}}}, "structure": {"cell": {"a": 7.819, "c": 6.09}, "sites": [["Na", "6c", 0.1413, 0.8587, 0], ["Na", "6c", 0.4594, 0.5406, 0.3095], ["W", "2b", "1/3", "2/3", 0.7163], ["N", "2b", "1/3", "2/3", 0.0239], ["N", "6c", 0.2011, 0.7989, 0.6145]], "relaxed_in": "r²SCAN", "starting_structure": "a guess, made by putting other elements into another crystal's structure, and relaxing or resizing it with learned potentials"}, "ground_state": {"method": "r²SCAN", "program": "dft", "energy_above_hull_meV_per_atom": 0, "magnetic_order": "none"}, "run_times": {"this_property": ["r²SCAN single point with electric field gradients (22 atoms, 150 k-points): 36 s on 4 vCPUs (Intel Xeon)."]}}